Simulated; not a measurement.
{"formula": "CsLiSO4", "space_group": "Pnma", "property": "point defect", "of": {"defect": "interstitial H"}, "method": {"name": "HSE06 supercell at one k-point, with the atoms held where r²SCAN left them after a search in PBEsol, and corrected for its size", "program": "VASP 6.6.1, with our DFT code for the band gap and the permittivities, and pydefect 0.10.1 for the correction", "known_error": "Hydrogen's levels were 0.09 eV from measured ones on average in eight semiconductors, though in wide gaps it came out deep where a shallow state is also seen."}, "notes": ["Only its likeliest places were calculated, so a lower one may have been missed. Only the nearest neighbours are listed, so longer bonds may be left out.", "The remaining notes are on the crystal's structure and ground state.", "The gap in r²SCAN is typically 20 to 30% too narrow, by our tests."], "caution": "Some of these results are doubtful; see the notes after them.", "structure": {"cell": {"a": 8.659, "b": 5.456, "c": 9.567}, "sites": [["Cs", "4c", 0.0034, 0.25, 0.2184], ["Li", "4c", 0.3204, 0.25, 0.9171], ["S", "4c", 0.2091, 0.25, 0.5798], ["O", "4c", 0.0391, 0.25, 0.5783], ["O", "4c", 0.2653, 0.25, 0.7255], ["O", "8d", 0.2316, 0.5291, 0.0071]], "relaxed_in": "r²SCAN", "starting_structure": "a measured one from the Crystallography Open Database"}, "values": {"host_band_gap_eV": 7.13, "stable_charges": [1, -1], "transition_levels": [{"charges": "+1/-1", "above_valence_band_eV": 4.6, "below_conduction_band_eV": 2.52}]}, "ground_state": {"method": "r²SCAN", "program": "our DFT code", "energy_above_hull_meV_per_atom": 0, "magnetic_order": "none"}, "notes_on_the_results": {"notes": ["The perfect crystal gains by a distortion that a defect or a carrier set off in another calculation, so it is probably unstable at 0 K, and these numbers are for the undistorted form.", "Charges from +1 to −1 were calculated, in a supercell of 56 atoms whose images lie 10.2 Å apart. There, at one mean-value k-point, away from Γ, VASP relaxed eleven defect structures with PBEsol, and then, with r²SCAN, the best at each charge that the defect held. A relaxation stops, often at its first step in the second functional, once it is predicted to gain under 4 meV more in the first or 8 meV in the second, and that gain is counted. One that runs out of steps may have up to 50 meV left. The size correction (after Kumagai and Oba) uses a static permittivity taken as 6.2 to 8.7 by axis. In our DFT code's perturbation theory with r²SCAN a polar vibration is imaginary, at 39i cm⁻¹, so the crystal has no static permittivity of its own, and that vibration is taken as real and very soft.", "VASP then ran HSE06 on three of the defect's structures and on the perfect cell, with the atoms held. Those are the states that were stable in r²SCAN or might become so, and the hybrid hasn't tested any other charge. The valence-band top is the perfect cell's highest level, moved by r²SCAN's step from its k-point to the true top, and the gap of 7.1 eV is HSE06's by our DFT code.", "As the Fermi level rises through the gap, the defect's charge goes from +1 to −1. (+1/−1) lies 4.60 eV above the valence-band top and 2.52 eV below the conduction-band bottom. It takes more than one electron at once (negative U), and there the charge 0 lies 0.64 eV higher.", "Counting from the valence-band top, the study from r²SCAN's energies, in the same gap, has (+1/−1) at 4.52 eV.", "At a charge of +1, it has 2 O at 1.13 to 1.28 Å. At a charge of −1, it has 1 Li at 1.77 Å, and one Li atom has moved 0.7 Å towards it.", "HSE06 often makes so wide a gap too narrow, by a few tenths of an eV or, in the widest, by over 2 eV, so levels may lie further from one edge or both than is given, and one just inside the true gap may be missed.", "Another form of this crystal is 1 meV per atom lower, so this one may be unstable to a distortion that this supercell can't hold."]}, "run_times": {"this_property": ["Our DFT code, r²SCAN single point (28 atoms, 24 k-points): 15 s on 4 vCPUs (AMD EPYC).", "Our DFT code, HSE06 single point (28 atoms, 18 k-points): 75 s on 16 vCPUs (AMD EPYC).", "Our DFT code, r²SCAN single point with band energies (28 atoms, 54 k-points, bands at 4 k-points): 20 s on 4 vCPUs (AMD EPYC).", "Our DFT code, r²SCAN DFPT Γ-point phonons, permittivity and Born charges with their ground state (28 atoms, 24 k-points, further k-points of its own for the field's response): 76 s on 16 vCPUs (AMD EPYC).", "pydefect, finite-size charge corrections, 13 runs: 2 to 3 s each on 4 vCPUs (AMD EPYC), summing to 31 s.", "Its runs, timed or not, include those on the perfect crystal, and the semilocal search for the defect's structures."]}}